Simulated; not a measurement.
{"formula": "CuMo6Te6", "space_group": "C2/m", "property": "relaxed structure and formation energy", "method": {"name": "r²SCAN+rVV10", "program": "dft", "known_error": "On layered crystals in our tests, it missed measured formation enthalpies by 0.08 eV per atom and volumes by 1.9% on average. Its competing phases and elements may have used any of our builds. Put on one zero, their energies agreed within 0.13 meV per atom in nine of ten, but about one magnetic run in fifty ended in another state."}, "notes": ["A learned potential took the relaxation's first steps, and DFT finished it. No distortion of lower symmetry was looked for, except any that an order of spins or orbitals brings, so the crystal may be unstable against one.", "The values with spin–orbit coupling rest on a further run, with no atom moved. All the others leave it out.", "The hull is built from a list of measured and predicted phases of these elements, in the same method. Most of those were relaxed by a learned potential and then loosely by DFT, which in a few left the potential's cell as it was.", "In our tests the cohesive energies of 22 transition metals missed by 0.4 eV per atom on average, and a compound carries its elements' errors in proportion.", "The states at the Fermi level are averaged over about 0.1 eV.", "A label such as Mo1 counts that element's sites, in the structure's order.", "The formation energy is relative to fcc Cu, bcc Mo and trigonal Te."], "values": {"formation_energy_eV_per_atom": -0.221, "energy_above_hull_meV_per_atom": 17, "cohesive_energy_eV_per_atom": 4.46, "band_gap_eV": 0.0, "states_at_fermi_level_per_eV_per_atom": 0.32, "unenhanced_sommerfeld_coefficient_mJ_per_K2_per_mol_of_atoms": 0.76, "density_g_per_cm3": 7.33, "volume_Å3_per_atom": 24.49, "magnetic_order": "none", "formation_energy_with_spin_orbit_eV_per_atom": -0.214, "band_gap_with_spin_orbit_eV": 0.0, "states_at_fermi_level_with_spin_orbit_per_eV_per_atom": 0.34, "dimensions_of_bonding": 2, "is_polar": false, "nearest_neighbours_Å": {"Cu–Te": 2.63, "Mo–Mo": 2.63, "Mo–Te": 2.8}, "neighbours": {"Cu": "6 Te (2 at 2.63 and 4 at 3.02 Å, the nearest two 180° apart) and 2 Mo at 3.04 Å [CuTe₆ octahedron, uneven bonds, angles 82 to 98°]", "Mo1": "6 Mo at 2.63 to 2.75 Å, 4 Te (1 at 2.81, 1 at 2.86 and 2 at 2.87 Å) and 1 Cu at 3.04 Å", "Mo2 and Mo3": "6 Mo at 2.63 to 2.75 Å and 4 Te at 2.80 to 2.89 Å", "Te1": "4 Mo (1 at 2.80, 1 at 2.81 and 2 at 2.84 Å)", "Te2": "1 Cu at 2.63 Å and 4 Mo (1 at 2.83, 1 at 2.86 and 2 at 2.89 Å)", "Te3": "4 Mo (1 at 2.80, 1 at 2.85 and 2 at 2.87 Å) and 2 Cu at 3.02 Å"}, "lowest_mixture_of_other_formulas": [{"formula": "Mo3Te4", "space_group": "R-3", "share_of_atoms": 0.808, "formation_energy_eV_per_atom": -0.291, "structure_is_from": "the Materials Project"}, {"formula": "Mo", "share_of_atoms": 0.115}, {"formula": "Cu", "share_of_atoms": 0.077}], "energy_above_that_mixture_meV_per_atom": 14}, "structure": {"cell": {"a": 17.52, "b": 4.563, "c": 9.338, "beta": 121.46}, "sites": [["Cu", "2a", 0, 0, 0], ["Mo", "4i", 0.149, 0, 0.9239], ["Mo", "4i", 0.2892, 0, 0.8879], ["Mo", "4i", 0.3121, 0, 0.1904], ["Te", "4i", 0.1189, 0, 0.5974], ["Te", "4i", 0.1685, 0, 0.2475], ["Te", "4i", 0.4667, 0, 0.1726]], "relaxed_in": "r²SCAN+rVV10", "before_relaxation": {"source": "a guess, made by putting other elements into another crystal's structure, and relaxing or resizing it with learned potentials", "space_group": "C2/m", "cell": {"a": 17.434, "b": 4.607, "c": 9.546, "beta": 119.61}, "sites": [["Cu", "2a", 0, 0, 0], ["Mo", "4i", 0.1491, 0, 0.923], ["Mo", "4i", 0.2943, 0, 0.8955], ["Mo", "4i", 0.307, 0, 0.1824], ["Te", "4i", 0.1301, 0, 0.6138], ["Te", "4i", 0.1615, 0, 0.2348], ["Te", "4i", 0.4649, 0, 0.1752]]}}, "notes_on_the_results": {"notes": ["Through its 6 Te, Cu shares faces with 2 Mo, edges with 2 Cu and 4 Mo, and corners with 10 Mo. Through its 4 Te, Mo1 shares a face with 1 Cu, edges with 4 Mo, and corners with 2 Cu and 4 Mo (Mo–Te–Mo 55 to 105°). Through its 4 Te, Mo2 shares edges with 2 Cu and 4 Mo, and corners with 4 Mo (Mo–Te–Mo 56 to 104°). Through its 4 Te, Mo3 shares edges with 4 Mo, and corners with 3 Cu and 4 Mo (Mo–Te–Mo 55 to 107°).", "The strongest bonds, judged by their lengths, form layers, and the shortest contact between those is Te–Te at 3.57 Å.", "The crystal lies 17 meV per atom above another structure of this formula, one built by analogy with a form of AgMo₆Te₆, in space group C2. That structure has a formation energy of −0.238 eV per atom and 24.7 Å³ per atom, and is listed with 13 atoms in its primitive cell. On its own mesh of k-points, that structure's gap is zero in r²SCAN+rVV10.", "No lower state came from starting with parallel spins."]}, "run_times": {"relaxation_and_ground_state": ["The learned potential PET-MAD, first guess at the structure, which DFT may not use (13 atoms): 11 s on 4 vCPUs (Intel Xeon).", "r²SCAN+rVV10 single point (13 atoms, 36 k-points, spin-polarised): 26 s on 4 vCPUs (Intel Xeon).", "r²SCAN+rVV10 single point, 3 runs (13 atoms, 120 k-points, light settings): from 6 s to 14 s (spin-polarised) on 16 vCPUs (AMD EPYC), summing to 33 s.", "r²SCAN+rVV10 relaxation, 2 runs (13 atoms): 17 s (288 k-points, 2 steps) and 29 s (120 k-points, 8 steps) on 16 vCPUs (AMD EPYC).", "r²SCAN+rVV10 single point with band energies (13 atoms, 135 k-points, bands at 218 k-points): 23 s on 16 vCPUs (AMD EPYC).", "r²SCAN+rVV10 single point with density of states (13 atoms, 81 k-points, 648-point k-mesh for the density of states): 19 s on 16 vCPUs (AMD EPYC).", "r²SCAN+rVV10+SOC single point with density of states (13 atoms, 81 k-points, 648-point k-mesh for the density of states): 52 s on 16 vCPUs (AMD EPYC).", "Together these used 49 vCPU-minutes."]}}